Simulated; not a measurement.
{"formula": "CuTi3V2(PO4)6", "space_group": "P1", "property": "band gap", "method": {"name": "HSE06, without phonons or spin–orbit coupling", "program": "dft", "known_error": "In our tests on 44 magnetic insulators of 3d metals, HSE06 missed the measured gap, mostly an edge of absorption, by 0.7 eV on average, and was usually too wide."}, "notes": ["The least direct gap is taken within one spin.", "HSE06 can hold up moments and open a false gap in a compound that is really a metal, as many with one d electron or a mixed valence are.", "Coordinates of k are in the reciprocal axes of the conventional cell.", "The remaining notes are on the crystal's structure and ground state.", "r²SCAN binds monovalent Cu in oxides too weakly against divalent Cu and the metal, by about 0.1 eV for each Cu atom in our test against measurement. So it makes Cu₂O unstable against CuO and Cu, though the real one is stable.", "r²SCAN+U can choose the wrong magnetic order, or give one to a crystal that really has none."], "caution": "The crystal's structure or ground state is in some doubt; see the notes after the results.", "structure": {"cell": {"a": 8.427, "b": 8.448, "c": 8.505, "alpha": 60.87, "beta": 60.56, "gamma": 61.27}, "sites": [["Cu", "1a", 0, 0, 0], ["Ti", "1a", 0.2846, 0.2809, 0.2928], ["Ti", "1a", 0.4946, 0.4939, 0.5066], ["Ti", "1a", 0.7874, 0.7836, 0.7971], ["V", "1a", 0.1416, 0.1354, 0.1496], ["V", "1a", 0.6405, 0.6374, 0.6494], ["P", "1a", 0.0979, 0.6813, 0.4042], ["P", "1a", 0.1887, 0.5961, 0.9054], ["P", "1a", 0.3904, 0.0913, 0.6943], ["P", "1a", 0.6033, 0.8912, 0.1937], ["P", "1a", 0.6849, 0.3911, 0.1067], ["P", "1a", 0.8926, 0.1886, 0.6066], ["O", "1a", 0.0222, 0.646, 0.8412], ["O", "1a", 0.0558, 0.1915, 0.4094], ["O", "1a", 0.101, 0.8711, 0.2487], ["O", "1a", 0.143, 0.5169, 0.3412], ["O", "1a", 0.1664, 0.7445, 0.9666], ["O", "1a", 0.1961, 0.3971, 0.0647], ["O", "1a", 0.228, 0.0888, 0.8858], ["O", "1a", 0.2489, 0.6196, 0.4915], ["O", "1a", 0.3311, 0.1334, 0.5302], ["O", "1a", 0.3852, 0.5661, 0.7409], ["O", "1a", 0.4055, 0.0517, 0.2037], ["O", "1a", 0.4691, 0.2481, 0.6396], ["O", "1a", 0.5251, 0.3227, 0.1474], ["O", "1a", 0.5517, 0.8958, 0.7118], ["O", "1a", 0.5727, 0.7311, 0.3915], ["O", "1a", 0.615, 0.4754, 0.2625], ["O", "1a", 0.6452, 0.8243, 0.0334], ["O", "1a", 0.7005, 0.5513, 0.9096], ["O", "1a", 0.7321, 0.3845, 0.5715], ["O", "1a", 0.7611, 0.9505, 0.1595], ["O", "1a", 0.8262, 0.022, 0.6589], ["O", "1a", 0.876, 0.2381, 0.1091], ["O", "1a", 0.8984, 0.6972, 0.5642], ["O", "1a", 0.9494, 0.1711, 0.7551]], "relaxed_in": "r²SCAN+U (U = 1.4 eV on Ti and 1 eV on V)", "starting_structure": "a calculated one from the Materials Project"}, "values": {"band_gap_eV": 1.63, "gap_type": "indirect, but nearly direct", "valence_top_at": "zone-boundary point k = (0.5, 0, 0.5)", "conduction_bottom_at": "Γ", "least_direct_gap_eV": 1.65, "least_direct_gap_at": "Γ", "sizes_of_the_largest_moments_within_atomic_spheres_μB": {"V": 2.29, "Cu": 0.82}}, "ground_state": {"method": "r²SCAN+U", "program": "dft", "energy_above_hull_meV_per_atom": 68, "band_gap_eV": 0.47, "magnetic_order": "ferrimagnetic", "kind_of_order_is_decided_in_this_method": false}, "notes_on_the_results": {"notes": ["Both edges belong to the majority spin.", "The remaining notes are on the crystal's structure and ground state.", "The crystal's relaxation began in space group R3 with 36 atoms in the primitive cell, and didn't keep that symmetry.", "The magnetic order is undecided, since the lowest states are too close to rank with confidence."]}, "run_times": {"this_property": ["HSE06 single point with band energies (36 atoms, 3×3×3 k-mesh, bands at 8 k-points, spin-polarised): 2.2 min on 32 vCPUs (AMD EPYC)."]}}